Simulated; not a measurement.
{"formula": "CaZr(AsO4)2", "space_group": "I-4m2", "property": "spin–orbit splittings at the band edges", "method": {"name": "r²SCAN with spin–orbit coupling", "program": "dft", "known_error": "In our tests on 11 semiconductors with no atom heavier than tellurium, r²SCAN's split-off energies were typically 5% under the measured ones (in Carrier and Wei, arXiv:cond-mat/0403409), while its gaps are usually too narrow, and its spin splittings have had only one test against measurement (Sakano et al., arXiv:1205.3005)."}, "notes": ["The bands, and so the gap, were made self-consistent with spin–orbit coupling, with no atom moved.", "Coordinates of k are in the reciprocal axes of the conventional cell.", "The remaining notes are on the crystal's structure and ground state.", "The gap in r²SCAN is typically 20 to 30% too narrow, by our tests."], "values": {"r²SCAN_gap_without_the_coupling_eV": 4.49, "r²SCAN_gap_with_the_coupling_eV": 4.49, "valence_top_at": "near k = (0, 0, 0.21)", "conduction_bottom_at": "near k = (0, 0, 0.67)", "valence_spin_splitting_meV": 0, "conduction_spin_splitting_meV": 0}, "structure": {"cell": {"a": 6.945, "c": 6.153}, "sites": [["Ca", "2a", 0, 0, 0], ["Zr", "2c", 0, 0.5, 0.25], ["As", "2b", 0, 0, 0.5], ["As", "2d", 0, 0.5, 0.75], ["O", "8i", 0.1916, 0, 0.6693], ["O", "8i", 0.3234, 0, 0.0622]], "relaxed_in": "r²SCAN", "starting_structure": "a calculated one, made by putting other elements into a structure from the Materials Project or the Crystallography Open Database and relaxing it with the learned potential PET-OMat"}, "ground_state": {"method": "r²SCAN", "program": "dft", "energy_above_hull_meV_per_atom": 9, "magnetic_order": "none"}, "notes_on_the_results": {"notes": ["Without the coupling, neither edge is a threefold level that lies clear of the other bands, so no split-off energy is given.", "Spins at the valence edge: the band's two branches lie within 1 meV of each other. The edge is a valley away from the k-points at which time reversal makes them meet, so it has no linear coefficient.", "Spins at the conduction edge: the band's two branches lie within 1 meV of each other. The edge is a valley away from the k-points at which time reversal makes them meet, so it has no linear coefficient."]}, "run_times": {"this_property": ["r²SCAN+SOC single point with band energies (12 atoms, 4×4×4 k-mesh, with a search for the band edges over many further k-points): 18 s on 16 vCPUs (AMD EPYC)."]}}